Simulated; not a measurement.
{"formula": "La3As2Se", "space_group": "Immm", "property": "relaxed structure and formation energy", "method": {"name": "r²SCAN+rVV10", "program": "dft", "known_error": "On compounds with a large volume per atom in our tests, it missed measured formation enthalpies by 0.06 eV per atom and volumes by 1.7% on average. Its competing phases and elements may have used one too. Put on one zero, their energies agreed within 0.13 meV per atom in nine of ten, but about one magnetic run in fifty ended in another state."}, "notes": ["A learned potential took the relaxation's first steps, and DFT finished it. No distortion of lower symmetry was looked for, except any that an order of spins or orbitals brings, so the crystal may be unstable against one.", "The hull is built from a list of measured and predicted phases of these elements, in the same method. Most of those were relaxed by a learned potential and then loosely by DFT, which in a few left the potential's cell as it was.", "The states at the Fermi level are averaged over about 0.1 eV.", "A label such as La1 counts that element's sites, in the structure's order.", "The formation energy is relative to double hcp La, grey As and trigonal Se.", "Our list of phases has no other structure of this formula, so none was compared."], "values": {"formation_energy_eV_per_atom": -2.037, "energy_above_hull_meV_per_atom": 0, "cohesive_energy_eV_per_atom": 5.62, "band_gap_eV": 0.0, "states_at_fermi_level_per_eV_per_atom": 0.31, "unenhanced_sommerfeld_coefficient_mJ_per_K2_per_mol_of_atoms": 0.72, "density_g_per_cm3": 6.17, "volume_Å3_per_atom": 28.96, "magnetic_order": "none", "dimensions_of_bonding": 3, "is_polar": false, "nearest_neighbours_Å": {"La–As": 3.04, "La–Se": 3.07}, "neighbours": {"La1": "4 As at 3.06 Å and 2 Se at 3.07 Å [LaAs₄Se₂ octahedron]", "La2": "4 As (2 at 3.04 and 2 at 3.07 Å) and 2 Se at 3.11 Å [LaAs₄Se₂ octahedron]", "As": "6 La (2 at 3.04, 2 at 3.06 and 2 at 3.07 Å)", "Se": "6 La (2 at 3.07 and 4 at 3.11 Å)"}, "lowest_mixture_of_other_formulas": [{"formula": "La4As3Se", "space_group": "I4/mmm", "share_of_atoms": 0.667, "formation_energy_eV_per_atom": -1.993, "structure_is_from": "Alexandria"}, {"formula": "La2AsSe", "space_group": "R-3m", "share_of_atoms": 0.333, "formation_energy_eV_per_atom": -2.109, "structure_is_by_analogy": true}], "energy_above_that_mixture_meV_per_atom": -6}, "structure": {"cell": {"a": 4.343, "b": 6.139, "c": 13.034}, "sites": [["La", "2a", 0, 0, 0], ["La", "4i", 0, 0, 0.3288], ["As", "4j", 0.5, 0, 0.1656], ["Se", "2d", 0.5, 0, 0.5]], "relaxed_in": "r²SCAN+rVV10", "before_relaxation": {"source": "a calculated one from the Alexandria database", "space_group": "Immm", "cell": {"a": 4.357, "b": 6.161, "c": 13.06}, "sites": [["La", "2a", 0, 0, 0], ["La", "4i", 0, 0, 0.329], ["As", "4j", 0.5, 0, 0.1658], ["Se", "2d", 0.5, 0, 0.5]]}}, "notes_on_the_results": {"notes": ["Through its 4 As and 2 Se, each La shares edges with 12 La, and corners with 6 La (La–As/Se–La 177 to 180°).", "The relaxed crystal is itself among the listed phases, one from Alexandria.", "No lower state came from starting with parallel spins. The first, coarse run had moments, which died in the relaxation."]}, "run_times": {"relaxation_and_ground_state": ["The learned potential PET-MAD, first guess at the structure, which DFT may not use (6 atoms): 16 s on 4 vCPUs (AMD EPYC).", "r²SCAN+rVV10 single point, 5 runs (6 atoms): from 8 s (192 k-points, light settings) to 20 s (540 k-points) on 4 vCPUs, summing to 65 s.", "r²SCAN+rVV10 relaxation (6 atoms, 240 k-points, spin-polarised, 4 steps): 27 s on 4 vCPUs (Intel Xeon 6975P-C).", "r²SCAN+rVV10 single point with band energies (6 atoms, 243 k-points, bands at 220 k-points): 31 s on 4 vCPUs (AMD EPYC).", "Together these used 9.3 vCPU-minutes."]}}